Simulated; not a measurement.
{"material": "A free film of polar orthorhombic (Pca2₁) Hf0.5Zr0.5O2 with (111) faces, 5 layers of cations thick, in a 1×2 cell, at its crystal's own lattice, with 3 × (F⁻ added on the polarisation's positive face and O replaced by F on its negative one) in the cell", "series": ["A free film of polar orthorhombic (Pca2₁) Hf0.5Zr0.5O2 with (111) faces, 5 layers of cations thick, in a 1×2 cell, at its crystal's own lattice. What changes is what cancels the polarisation's bound charge.", "A free film of a compound in the phase polar orthorhombic (Pca2₁) with (111) faces, 5 layers of cations thick, in a 1×2 cell, at its crystal's own lattice, with 3 × (F⁻ added on the polarisation's positive face and O replaced by F on its negative one) in the cell. What changes is the compound.", "A free film of polar orthorhombic (Pca2₁) Hf0.5Zr0.5O2 with (111) faces, 5 layers of cations thick, in a 1×2 cell, at its crystal's own lattice, with n × (F⁻ added on the polarisation's positive face and O replaced by F on its negative one) in the cell. What changes is the number n."], "method": "Plane-wave PAW DFT in VASP 6.6.1, with static nuclei and a 600 eV cutoff, on a neutral periodic film of Zr20Hf20O77F6 with 14 Å of vacuum and a dipole correction. It was cut from the crystal's r²SCAN+rVV10 structure (indexed on a cell of 5.248, 5.039 and 5.061 Å at 90.0°, 90.2° and 90.0°), with a face of 7.142 × 14.551 Å at 60.9°. Hf and Zr fill alternate planes, which cross the film. Energies are on a 1×1 k-mesh that is shifted off Γ. Levels are on a 2×1 one with Γ, which can miss a band's edge, and so are HSE06's energies, as differences from r²SCAN+rVV10's. One-shot HSE06 is HSE06's energy and levels on r²SCAN+rVV10's orbitals, without self-consistency. There is no vibrational energy, substrate or electrode. The learned potential PET-MAD, with an electrostatic term of ours, relaxed 1019 arrangements of a face on 1 cut of the crystal, with the inside held, and then 48 whole films. It also relaxed 1 start made from the forms that like films take at another thickness or strain, in a smaller cell or in a like compound, or from its own with Hf and Zr exchanged. With steps from PET-MAD, r²SCAN+rVV10 relaxed 3 structures, and this is the lowest that keeps the phase. The others ended +0.04 and +0.29 eV from it. No larger cell was searched, and no other phase unless this film or a like one fell into it. Its cations were cut only as they can be in the face's smallest cell. Every atom was free, with no symmetry. The other functionals' values are single points on that structure and on its crystal's. By our own marks, a film keeps its phase if at most a twentieth of its middle layers' bonds break, as few are new, and as vectors they lie within 0.35 Å of the crystal's on average. A bond that moves by over 1.2 Å counts as broken.", "known_errors": ["We have no measured energy for this sort of ending.", "The crystals' ionisation energies in HSE06, one-shot or self-consistent, against 9 from photoemission on oxides and GaN: 7% off on average (our mark is 10%), and 3 are too large in size; the changes between them are 71% off (mark 50%), and 24 of 27 go the right way. This missed our marks.", "A search with twice the effort, from another seed, found a lower form, by over 0.02 J/m², in 3 of 34 films with an ending or moved ions that keep their phase. The largest gain was 0.09 J/m², or 8% of their mean surface energy.", "The records give the forms so found, but a film with no such start may have missed as much.", "In PBEsol, Quantum ESPRESSO's energies for each area differ from VASP's by 1.1% on average, in 82 of our bare films.", "On average over the 306 of our bare Hf0.5Zr0.5O2 films that had both, one-shot HSE06 differs from self-consistent HSE06 by 0.2% in the energy for each area, +0.05 eV (+0.6%) in the ionisation energy and +0.13 eV (+2.4%) in the gap."], "doubts": ["Some of these results are doubtful; see the notes after them."], "thickness_at_the_crystal's_density_nm": 1.47, "r²SCAN+rVV10_phase": "Of the 106 bonds that its middle has as cut, it has broken 0, and it has made 0 new. As vectors they lie 0.13 Å from the crystal's. The coordination there is 6.7. So it keeps its phase.", "energies": {"about": "The film's energy over that of its crystal and the gases, for the area of its two faces, so it's their mean. The cell takes up 6 HF and gives off 3 H2O, as free molecules at 0 K.", "excess_energy_J_per_m2": {"r²SCAN+rVV10": 0.855, "r²SCAN": 0.651, "PBEsol": 0.645, "LDA": 0.791, "one-shot HSE06": 0.628, "spread_as_percent_of_the_main_value": 27}, "the_compound's_usual_phase": "monoclinic (P2₁/c)", "the_film's_energy_over_that_phase's_crystal_and_the_gases_meV_per_cation": {"r²SCAN+rVV10": 281.0, "r²SCAN": 239.1, "PBEsol": 237.9, "LDA": 267.5, "one-shot HSE06": 243.9}, "its_own_crystal's_part_of_that_meV_per_cation": {"r²SCAN+rVV10": 38.7, "r²SCAN": 54.6, "PBEsol": 55.2, "LDA": 43.3, "one-shot HSE06": 66.1}, "energy_of_the_change_from_the_bare_film_eV": {"for": "each pair of charges", "r²SCAN+rVV10": -3.048, "r²SCAN": -2.88, "PBEsol": -2.664, "LDA": -3.018, "one-shot HSE06": -2.522, "methods_agree_on_the_sign": "yes"}}, "r²SCAN+rVV10_stress": {"about": "The film's stress beyond its crystal's, as the mean of its two faces. It's positive where a face would shrink, and x is along the cell's first axis.", "excess_stress_N_per_m": {"xx": 4.95, "yy": 3.49, "xy": -0.27}}, "r²SCAN+rVV10_polarisation": {"the_crystal's_bound_charge_by_formal_charges": "1.73 e on each face of the cell (31 μC/cm²), positive on the bottom", "opposite_charge_of_the_moved_ions_e": 3, "cations'_mean_shift_against_the_anions_along_x_y_and_the_normal_A": {"in_the_crystal": [0.204, -0.127, -0.16], "in_the_film's_middle": [0.235, -0.161, -0.24]}, "about_that_shift": "The film's is the crystal's, plus the mean change in each middle cation's offset from the centre of the 8 anions that are its nearest in the unstrained crystal. ", "that_shift_in_the_middle_along_the_crystal's_as_percent_of_it": 128}, "levels_eV": {"the_top's_vacuum_over_the_bottom's": {"r²SCAN+rVV10": -0.6, "r²SCAN": -0.6, "PBEsol": -0.53, "LDA": -0.52}, "about_the_edges": "Against the vacuum beside each face. The film's own edges are its last filled and first empty levels, wherever in the film they lie. The crystal's edges are those of the bulk, placed by the mean potential at the middle layers' cations, so they leave out surface states and confinement.", "the_film's_own_edges": {"r²SCAN+rVV10": {"top": {"ionisation_energy": 6.43, "electron_affinity": 2.42}, "bottom": {"ionisation_energy": 7.03, "electron_affinity": 3.02}, "gap": 4.01}, "one-shot HSE06": {"top": {"ionisation_energy": 7.16, "electron_affinity": 1.95}, "bottom": {"ionisation_energy": 7.76, "electron_affinity": 2.54}, "gap": 5.21}}, "the_crystal's_edges": {"r²SCAN+rVV10": {"top": {"ionisation_energy": 6.64, "electron_affinity": 2.09}, "bottom": {"ionisation_energy": 7.23, "electron_affinity": 2.68}, "gap": 4.55}, "one-shot HSE06": {"top": {"ionisation_energy": 7.38, "electron_affinity": 1.61}, "bottom": {"ionisation_energy": 7.98, "electron_affinity": 2.2}, "gap": 5.78}}, "change_in_the_crystal's_ionisation_energy_from_the_bare_film_as_the_faces'_mean": {"r²SCAN+rVV10": -0.38, "one-shot HSE06": -0.38, "methods_agree_on_the_sign": "yes"}}, "r²SCAN+rVV10_structure": {"about": "Coordinations are Hoppe's effective ones, with their weighted bond lengths. An anion's charge is Bader's, with its hydrogens'. A face's anions are those down to 1.2 Å under its outer layer of cations.", "space_group_within_0.05_A": "P1", "its_cut_leaves_two_like_faces": false, "the_crystal": {"coordination": 6.8, "bond_A": 2.139, "bader_charge_e": 2.67, "anions": ["8 O on 3 cations at 2.11 Å, -1.33 e", "8 O on 4 cations at 2.18 Å, -1.35 e"]}, "layers_of_cations_from_the_top": {"coordination": [5.9, 6.7, 6.7, 6.9, 5.8], "bond_A": [2.113, 2.138, 2.141, 2.159, 2.117], "bader_charge_e": [2.66, 2.67, 2.67, 2.67, 2.66]}, "spacings_between_them_A": [2.939, 2.937, 2.912, 2.918], "their_changes_from_the_crystal's_percent": [-0.3, -0.4, -1.3, -1.0], "each_face's_anions_and_any_foreign_ones_inside": {"top": ["3 F on 2 cations at 2.17 Å, -0.78 e", "1 O on 2 cations at 2.00 Å, -1.27 e", "8 O on 3 cations at 2.15 Å, -1.33 e", "4 O on 4 cations at 2.18 Å, -1.34 e"], "bottom": ["3 F on 2 cations at 2.16 Å, -0.78 e", "1 O on 2 cations at 2.01 Å, -1.26 e", "7 O on 3 cations at 2.18 Å, -1.33 e", "4 O on 4 cations at 2.18 Å, -1.34 e"]}, "cell_A": [[7.142, 0.0, 0.0], [7.083, 12.71, 0.0], [0.0, 0.0, 28.3]], "fractional_positions": {"F": "0.2542 0.1344 0.7521; 0.2604 0.6311 0.7507; 0.7415 0.4877 0.7438; 0.3986 0.8842 0.2574; 0.4409 0.3656 0.2552; 0.8854 0.2530 0.2479", "O": "0.7426 0.9846 0.7410; 0.3145 0.9304 0.7347; 0.3137 0.4332 0.7342; 0.8132 0.6604 0.7317; 0.8054 0.1661 0.7309; 0.1374 0.3243 0.7185; 0.1465 0.8184 0.7169; 0.6801 0.3455 0.6917; 0.6793 0.8394 0.6907; 0.5161 0.6313 0.6770; 0.1399 0.0874 0.6765; 0.5033 0.1379 0.6761; 0.1412 0.5856 0.6759; 0.9312 0.4743 0.6487; 0.9324 0.9746 0.6485; 0.4020 0.3288 0.6392; 0.4038 0.8246 0.6387; 0.9950 0.7683 0.6340; 0.9952 0.2697 0.6339; 0.4857 0.9936 0.6293; 0.4819 0.4940 0.6276; 0.8028 0.1690 0.6132; 0.8065 0.6671 0.6119; 0.3397 0.1806 0.5855; 0.3395 0.6794 0.5855; 0.8038 0.9252 0.5745; 0.8049 0.4256 0.5737; 0.1734 0.9751 0.5714; 0.1736 0.4745 0.5704; 0.5829 0.8149 0.5450; 0.5810 0.3148 0.5445; 0.0483 0.1763 0.5359; 0.0500 0.6761 0.5344; 0.6627 0.1091 0.5322; 0.6606 0.6092 0.5313; 0.1425 0.8362 0.5242; 0.1444 0.3359 0.5232; 0.4587 0.0114 0.5136; 0.4589 0.5112 0.5116; 0.0035 0.5241 0.4805; 0.0000 0.0228 0.4805; 0.4599 0.7659 0.4703; 0.4641 0.2641 0.4680; 0.8075 0.3231 0.4668; 0.8063 0.8232 0.4664; 0.2263 0.1565 0.4431; 0.2343 0.6594 0.4406; 0.6808 0.0303 0.4382; 0.6864 0.5317 0.4361; 0.3283 0.9529 0.4296; 0.3348 0.4515 0.4278; 0.8026 0.1796 0.4187; 0.7987 0.6804 0.4186; 0.0894 0.3619 0.4180; 0.0927 0.8590 0.4178; 0.6580 0.3761 0.3741; 0.6416 0.8642 0.3721; 0.4214 0.1786 0.3653; 0.1158 0.1099 0.3650; 0.1181 0.6122 0.3649; 0.4520 0.6792 0.3596; 0.7968 0.0091 0.3511; 0.8243 0.5200 0.3462; 0.2424 0.9020 0.3459; 0.2559 0.4007 0.3445; 0.9950 0.2950 0.3257; 0.9859 0.7959 0.3251; 0.6765 0.2306 0.3224; 0.4524 0.5262 0.3118; 0.4444 0.0290 0.3111; 0.7512 0.7152 0.2905; 0.9842 0.0530 0.2764; 0.3264 0.2109 0.2692; 0.3108 0.7112 0.2674; 0.0702 0.5317 0.2653; 0.7983 0.4547 0.2632; 0.8006 0.9382 0.2610", "Hf": "0.9889 0.9978 0.7145; 0.0005 0.4989 0.7128; 0.9963 0.2324 0.7055; 0.9932 0.7343 0.7053; 0.6704 0.8348 0.6090; 0.6728 0.3332 0.6080; 0.6573 0.0785 0.6068; 0.6582 0.5784 0.6058; 0.3347 0.6732 0.5055; 0.3363 0.1735 0.5054; 0.3197 0.9207 0.5022; 0.3236 0.4176 0.4998; 0.9932 0.0157 0.4017; 0.0011 0.5144 0.4015; 0.9791 0.2636 0.3999; 0.9691 0.7645 0.3998; 0.6597 0.8718 0.2985; 0.6395 0.1107 0.2982; 0.6720 0.3681 0.2979; 0.6384 0.6076 0.2936", "Zr": "0.4819 0.0062 0.7067; 0.4764 0.7716 0.7061; 0.4783 0.2705 0.7059; 0.4684 0.5078 0.7019; 0.1517 0.1047 0.6023; 0.1479 0.6048 0.6000; 0.1377 0.8499 0.5985; 0.1399 0.3491 0.5977; 0.8099 0.9474 0.4989; 0.8123 0.4472 0.4973; 0.7976 0.1902 0.4943; 0.7955 0.6905 0.4942; 0.4483 0.7961 0.3979; 0.4722 0.2934 0.3924; 0.4593 0.0384 0.3913; 0.4632 0.5395 0.3903; 0.1268 0.1435 0.2946; 0.1309 0.6372 0.2941; 0.1129 0.8844 0.2875; 0.1319 0.3833 0.2853"}}, "notes_on_the_results": {"doubts": ["By formal charges, the crystal's polarisation and any moved ions leave over 11 μC/cm² on each face. So its energy and stress include those of the field and the changed polarisation throughout it, and aren't its faces' own."]}, "run_times": ["a crystal's r²SCAN+rVV10 relaxation in VASP, with steps from PET-MAD, 5 runs (12 to 24 atoms): 246 to 776 s each on 16 vCPUs (AMD EPYC, Intel Xeon).", "a search of the faces with the learned potential PET-MAD, 5 runs (60 to 123 atoms): 336 to 1,266 s each on 16 vCPUs (AMD EPYC, Intel Xeon).", "a film's r²SCAN+rVV10 relaxation in VASP, with steps from PET-MAD, 3 runs (123 atoms): 953 to 1,469 s each on 32 vCPUs (AMD EPYC).", "relaxations with the learned potential PET-MAD, 3 runs (60 to 123 atoms): 49 to 122 s each on 8 vCPUs (AMD EPYC, Intel Xeon).", "a film's single points in VASP, in r²SCAN+rVV10, r²SCAN, PBEsol and the LDA, with Bader's charges by critic2 (123 atoms): 2,000 s on 32 vCPUs (AMD EPYC).", "a film's one-shot HSE06 single point in VASP, after one in r²SCAN+rVV10 (123 atoms): 3,555 s on 32 vCPUs (Intel Xeon).", "a crystal's single points in VASP, in r²SCAN+rVV10, r²SCAN, PBEsol and the LDA, with Bader's charges by critic2, 2 runs (12 to 24 atoms): 248 to 515 s each on 8 vCPUs (AMD EPYC).", "a crystal's one-shot HSE06 single point in VASP, after one in r²SCAN+rVV10 (24 atoms): 359 s on 16 vCPUs (AMD EPYC).", "a crystal's single points in VASP, in r²SCAN+rVV10, r²SCAN, PBEsol and the LDA, with Bader's charges by critic2, 2 runs (12 atoms): 169 to 322 s each on 16 vCPUs (AMD EPYC).", "a crystal's one-shot HSE06 single point in VASP, after one in r²SCAN+rVV10, 3 runs (12 atoms): 174 to 248 s each on 8 vCPUs (AMD EPYC).", "a film's r²SCAN+rVV10 relaxation in VASP, with steps from PET-MAD, 3 runs (60 atoms): 711 to 950 s each on 16 vCPUs (AMD EPYC).", "a film's single points in VASP, in r²SCAN+rVV10, r²SCAN, PBEsol and the LDA, with Bader's charges by critic2 (60 atoms): 1,193 s on 16 vCPUs (AMD EPYC).", "a film's one-shot HSE06 single point in VASP, after one in r²SCAN+rVV10 (60 atoms): 1,183 s on 16 vCPUs (Intel Xeon).", "a molecule's r²SCAN+rVV10 relaxation in VASP, and its single points in the other functionals, 2 runs (2 to 3 atoms): 457 to 496 s each on 16 vCPUs (AMD EPYC)."]}